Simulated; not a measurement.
{"formula": "AgNiBr6", "space_group": "P-1", "property": "band gap", "method": {"name": "HSE06, without phonons or spin–orbit coupling", "program": "dft", "known_error": "In our tests on 44 magnetic insulators of 3d metals, HSE06 missed the measured gap, mostly an edge of absorption, by 0.7 eV on average, and was usually too wide."}, "notes": ["Whether the gap is direct is judged in the zone of the magnetic cell, which is twice as large as the crystal's primitive cell and folds its bands.", "HSE06 can hold up moments and open a false gap in a compound that is really a metal, as many with one d electron or a mixed valence are.", "The remaining notes are on the crystal's structure and ground state.", "r²SCAN+U+rVV10 can choose the wrong magnetic order, or give one to a crystal that really has none."], "caution": "The crystal's structure or ground state is in some doubt; see the notes after the results.", "values": {"band_gap_eV": 0.45, "gap_type": "indirect", "least_direct_gap_eV": 0.5, "sizes_of_the_largest_moments_within_atomic_spheres_μB": {"Ni": 1.61, "Ag": 0.21}}, "structure": {"cell": {"a": 6.065, "b": 7.931, "c": 6.415, "alpha": 104.56, "beta": 109.86, "gamma": 117.95}, "sites": [["Ag", "1a", 0, 0, 0], ["Ni", "1g", 0, 0.5, 0.5], ["Br", "2i", 0.1223, 0.6538, 0.2195], ["Br", "2i", 0.1479, 0.8807, 0.6848], ["Br", "2i", 0.5184, 0.6277, 0.7842]], "relaxed_in": "r²SCAN+U+rVV10 (U = 2.4 eV on Ni)", "starting_structure": "a calculated one from the Open Quantum Materials Database"}, "ground_state": {"method": "r²SCAN+U+rVV10", "program": "dft", "energy_above_hull_meV_per_atom": 145, "band_gap_eV": 0.0, "magnetic_order": "antiferromagnetic"}, "notes_on_the_results": {"notes": ["The remaining notes are on the crystal's structure and ground state.", "The crystal's relaxation moved far from the starting structure.", "The crystal comes out as a metal with its U, which suits insulators: a U favours moments, and an order of charges or orbitals that would open a gap can be missed."]}, "run_times": {"this_property": ["HSE06 single point with band energies, 3 runs (16 atoms, 45 k-points, spin-polarised): from 66 s (bands at 7 k-points) to 1.8 min (bands at 16 k-points) on 32 vCPUs (Intel Xeon), summing to 4.6 min.", "PBEsol+U single point, 2 runs (16 atoms, 8 k-points, spin-polarised): 13 s each on 4 vCPUs (Intel Xeon).", "PBEsol+U search for the lowest filling of the orbitals (16 atoms, 8 k-points, spin-polarised, light settings): 13 s on 4 vCPUs (Intel Xeon).", "Together these used 2.5 vCPU-hours."]}}